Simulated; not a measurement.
{"formula": "PbGdCuS3", "space_group": "Cmcm", "property": "effective masses", "method": {"name": "r²SCAN without spin–orbit coupling or phonons, as the bare bands' conductivity masses, averaged over each edge's carriers at 300 K", "program": "The DFT code and BoltzTraP2 26.3.1", "known_error": "We have no test on magnets, whose masses depend strongly on the functional."}, "notes": ["A carrier's mass is the harmonic mean over directions.", "The distance to the next band is the least at one k-point, among the states within 0.1 eV of the edge.", "Spin–orbit coupling on its heavy atoms can change the masses markedly.", "The moments are held in their order, which a real crystal may have lost at 300 K. Another order, even of nearly the same energy, can halve or double a heavy mass.", "The remaining notes are on the crystal's structure and ground state.", "The gap in r²SCAN is typically 20 to 30% too narrow, by our tests.", "With spin–orbit coupling a gap in r²SCAN is usually too narrow, so it needn't be nearer the real one than the gap without.", "r²SCAN can choose the wrong magnetic order, or give one to a crystal that really has none."], "caution": "The crystal's structure or ground state is in some doubt; see the notes after the results.", "structure": {"cell": {"a": 3.937, "b": 12.998, "c": 10.36}, "sites": [["Pb", "4c", 0, 0.246, 0.25], ["Gd", "4a", 0, 0, 0], ["Cu", "4c", 0, 0.5291, 0.25], ["S", "4c", 0, 0.9243, 0.25], ["S", "8f", 0, 0.3624, 0.5727]], "relaxed_in": "r²SCAN", "starting_structure": "a calculated one, made by putting other elements into a structure from the Materials Project or the Crystallography Open Database and relaxing it with the learned potential PET-OMat"}, "values": {"electron_mass_mₑ": 1.0, "electron_masses_by_direction_mₑ": {"along a": 0.71, "along b": 0.81, "along c": 3.8}, "electron_density_of_states_mass_mₑ": 4.4, "effective_density_of_conduction_states_at_300_K_per_cm3": 2.3e+20, "distance_to_the_next_conduction_band_of_its_spin_eV": 0.0, "hole_mass_mₑ": 2.1, "hole_masses_by_direction_mₑ": {"along a": 1.5, "along b": 1.7, "along c": 6.0}, "hole_density_of_states_mass_mₑ": 3.1, "effective_density_of_valence_states_at_300_K_per_cm3": 1.3e+20, "distance_to_the_next_valence_band_of_its_spin_eV": 0.0}, "ground_state": {"method": "r²SCAN", "program": "dft", "energy_above_hull_meV_per_atom": 1, "magnetic_order": "antiferromagnetic"}, "notes_on_the_results": {"notes": ["The magnetic cell is twice as large as the crystal's primitive cell. That folds the bands, so the next band can be the same one, brought from another wavevector.", "The remaining notes are on the crystal's structure and ground state.", "The ground state's band edges weren't searched for again with spin–orbit coupling, so its gap with that may be too wide."]}, "run_times": {"this_property": ["r²SCAN single point with band energies, 9 runs (24 atoms, 96 k-points, spin-polarised): from 24 s (bands at 38 k-points) to 4.9 min (bands at 240 k-points) on 16 vCPUs, summing to 21 min.", "BoltzTraP2, band interpolation and Boltzmann transport (24 atoms, 28 bands, 778 irreducible k-points): 25 s on 4 vCPUs (Intel Xeon).", "Together these used 5.7 vCPU-hours."]}}